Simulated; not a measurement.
{"molecule": "YCl3(AsH3)", "what": "The cross section and rate for the ionisation of (arsine)trichloroyttrium by electrons, with its polarisability, in the gas", "formula": "H3AsCl3Y", "ligands": {"AsH3": "arsine"}, "about": "Each species is calculated as one molecule in vacuum, in its lowest form found. Molecules are chosen to fill series, and some have never been made.", "series": ["The ions of MCl3(AsH3), in the gas", "The ions of YCl3L (L neutral), in the gas"], "method": {"structure": "The lowest form found of the neutral, a singlet, from starts that the learned potential OrbMol-v2 proposed. It was relaxed in ωB97X-D3(BJ), in PySCF.", "cross_section": "The binary-encounter-Bethe (BEB) model of Kim and Rudd (Phys. Rev. A 50, 3954), a formula with no fitted constant, on the binding and kinetic energies of Hartree–Fock orbitals from PySCF 2.15.1. Those are in def2-TZVP. The level with the largest share (95%) of the orbital that ωB97X-D3(BJ)'s ion lacks is moved to ωB97M-V's vertical ionisation energy, as is any that lies above that, and the others keep Hartree–Fock's energies, which are often too deep. The rates depend strongly on those levels, so they're rougher than the peak. It's the total over all the ions that a collision gives, but leaves out excitation followed by autoionisation. Orbitals of like energies are listed together. Atoms beyond Ne have that basis uncontracted, and SBKJC core potentials, after Huo and Kim (Chem. Phys. Lett. 319, 576). Ionisation from those cores is left out.", "on_G₀W₀'s_levels": "The same sum, on ωB97X-D3(BJ)'s orbitals in that basis, with their binding energies from PySCF's G₀W₀ (density-fitted, by analytic continuation), and with no level moved. Each estimates a band of the photoelectron spectrum, without spin–orbit coupling, though beyond about 20 eV a real band often breaks up into satellites. Levels that DFT puts deeper than 40 eV only keep DFT's energies, and are marked so. A level's make-up is Löwdin's, in the free atoms' orbitals.", "dipole_and_polarisability": "ωB97M-V without its VV10 term, in PySCF, with all electrons in x2c-TZVPPall and diffuse functions. The polarisability is the electronic part alone, from the dipole in small static fields."}, "checks_against_measurements": ["On 1 measured peak cross section of a transition metal's compound, BEB on Hartree–Fock's levels is off by 0.30 Å² (2.0%), but that is too few to judge. BEB on G₀W₀'s levels is off by 9.7%.", "The rates, and the cross sections away from the peak, aren't checked.", "On 23 measured first photoelectron bands of transition metals' compounds (mostly closed shells), G₀W₀ is off by a mean of 0.25 eV (2.6%) and at most 0.7 eV, which passes the limit of 5% that was set beforehand. Their deeper levels aren't checked.", "On 16 measured polarisabilities (of hydrides, halides, three metallocenes and OsO4), ωB97M-V is off by a mean of 0.31 Å³ (3.6%), which passes the limit of 6% that was set beforehand, as do its trends. It had no case like this one, so this counts as unchecked."], "doubts": ["Some of these results are doubtful; see the notes after them."], "vertical_ionisation_energy_eV": {"ωB97M-V": 11.07, "PBE0-D3(BJ)": 10.45, "r²SCAN-D4": 10.15, "B2GP-PLYP-D3(BJ)": 10.87, "CCSD(T)": 11.15}, "Hartree–Fock_orbitals_[binding_eV,kinetic_eV,electrons]": [[11.9, 21.7, 4, "moved to the ionisation energy"], [12.3, 22.2, 8], [12.9, 17.8, 2], [12.9, 24.1, 4], [13.5, 21.4, 2], [15.4, 15.0, 4], [24.8, 10.1, 2], [28.1, 16.8, 4], [28.5, 14.7, 2], [36.9, 35.1, 6], [61.9, 24.4, 2]], "BEB_cross_section_Å²": {"12 eV": 0.235, "15 eV": 2.72, "20 eV": 7.48, "30 eV": 13.2, "50 eV": 17.4, "70 eV": 18.0, "100 eV": 17.2, "200 eV": 13.1, "500 eV": 7.49, "1000 eV": 4.48}, "its_peak": {"eV": 68, "Å²": 18.0}, "BEB_rate_coefficient_for_Maxwellian_electrons_m³_per_s": {"kT = 2 eV": {"value": 3.5e-16, "with_the_methods'_highest_and_lowest_ionisation_energies": [3.4e-16, 4.7e-16]}, "kT = 3 eV": {"value": 3.5e-15, "with_the_methods'_highest_and_lowest_ionisation_energies": [3.4e-15, 4.1e-15]}, "kT = 5 eV": {"value": 2.5e-14, "with_the_methods'_highest_and_lowest_ionisation_energies": [2.5e-14, 2.8e-14]}, "kT = 10 eV": {"value": 1.3e-13, "with_the_methods'_highest_and_lowest_ionisation_energies": [1.3e-13, 1.4e-13]}}, "on_G₀W₀'s_levels": {"G₀W₀_levels_[binding_eV,kinetic_eV,electrons,make-up]": [[11.2, 22.4, 4, "92% Cl 3p"], [11.5, 22.6, 8, "92% Cl 3p"], [12.1, 24.1, 4, "84% Cl 3p"], [12.2, 20.4, 2, "53% Cl 3p, 28% As 4p"], [12.7, 18.4, 2, "49% Cl 3p, 33% As 4p"], [14.9, 15.1, 4, "50% H 1s, 46% As 4p"], [22.4, 10.2, 2, "61% As 4s, 33% H 1s"], [23.6, 16.6, 4, "91% Cl 3s"], [23.8, 14.8, 2, "86% Cl 3s"], [33.3, 35.3, 6, "96% Y 4p"], [54.8, 24.5, 2, "98% Y 4s", "DFT's"]], "BEB_cross_section_Å²": {"12 eV": 0.389, "15 eV": 3.59, "20 eV": 8.72, "30 eV": 15.0, "50 eV": 19.4, "70 eV": 19.9, "100 eV": 18.8, "200 eV": 14.3, "500 eV": 8.09, "1000 eV": 4.83}, "its_peak": {"eV": 65, "Å²": 20.0}, "BEB_rate_coefficient_for_Maxwellian_electrons_m³_per_s": {"kT = 2 eV": 4.7e-16, "kT = 3 eV": 4.3e-15, "kT = 5 eV": 3e-14, "kT = 10 eV": 1.5e-13}, "agreement": "Its first level, at 11.22 eV, is 1% above ωB97M-V's vertical ionisation energy without its spin–orbit shift. Its peak is 11% above that on Hartree–Fock's levels, and its rate at kT = 3 eV is 25% above theirs."}, "in_ωB97M-V": {"dipole_moment_D": 3.49, "mean_polarisability_Å³": 16.7}, "atoms_in_ωB97X-D3(BJ)_Å": "Y 0.000 0.000 0.000; Cl 0.002 -2.434 -0.290; Cl -1.424 1.400 -1.420; Cl 1.579 1.051 1.552; As -2.035 -0.082 2.063; H -2.464 1.215 2.679; H -3.389 -0.641 1.742; H -1.765 -0.852 3.321", "notes_on_the_results": {"doubts": ["In ωB97M-V, YCl3(AsH3)⁺ at the neutral's structure slid away from the electronic state that it started in."]}, "run_times": ["ωB97X-D3(BJ) relaxations of a neutral species, with its vibrations, and its single points in four functionals and with spin–orbit coupling, and its ions at that structure, its Hartree–Fock orbitals and its dipole in small fields, in PySCF (8 atoms): 936 s on 8 vCPUs (AMD EPYC).", "ωB97X-D3(BJ) single points of a neutral and its cation, with the neutral's Hartree–Fock orbitals and G0W0 levels, in PySCF (8 atoms): 84 s on 4 vCPUs (Intel Xeon)."]}